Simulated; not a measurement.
{"formula": "La6MgCo2", "space_group": "C2/m", "property": "electric field gradients and quadrupole couplings", "method": {"name": "r²SCAN", "program": "dft", "known_error": "In our tests on 74 crystals, 83 quadrupole couplings of various elements lay typically 10% from the measured ones, and within 25% four times in five, though small ones can be far off."}, "notes": ["The gradients are for atoms at rest. Vzz is the tensor's principal value of largest size. A coupling is the size of eQVzz/h, for the isotope's tabulated quadrupole moment Q (Stone, IAEA, INDC(NDS)-0833, 2021). A site's number counts its element's sites in the structure's order.", "At La1, La2, La3 and Mg, a coarser mesh of k-points may change the gradient by up to a quarter, or by 0.04 × 10²¹ V/m² where it is small.", "The remaining notes are on the crystal's structure and ground state.", "r²SCAN puts the magnetic metals Cr, Fe and Co too low in energy beside many of their compounds, so one that has been made can seem unstable, most of all where that element is among its competing phases."], "values": {"sites": {"La1": {"Vzz_1e21_V_per_m2": 9.37, "asymmetry": 0.64, "isotope": "139La", "quadrupole_coupling_size_MHz": 46.7, "highest_NQR_line_MHz": 9.57}, "La2": {"Vzz_1e21_V_per_m2": 14.6, "asymmetry": 0.51, "isotope": "139La", "quadrupole_coupling_size_MHz": 72.9, "highest_NQR_line_MHz": 15.2}, "La3": {"Vzz_1e21_V_per_m2": -9.91, "asymmetry": 0.44, "isotope": "139La", "quadrupole_coupling_size_MHz": 49.4, "highest_NQR_line_MHz": 10.4}, "Mg": {"Vzz_1e21_V_per_m2": -0.59, "asymmetry": 0.67, "isotope": "25Mg", "quadrupole_coupling_size_MHz": 2.85, "highest_NQR_line_MHz": 0.794}, "Co": {"Vzz_1e21_V_per_m2": 10.5, "asymmetry": 0.05, "Vzz_axis": "towards a neighbouring La", "isotope": "59Co", "quadrupole_coupling_size_MHz": 107, "highest_NQR_line_MHz": 22.9}}}, "structure": {"cell": {"a": 11.326, "b": 5.029, "c": 9.237, "beta": 96.71}, "sites": [["La", "4i", 0.0919, 0, 0.37], ["La", "4i", 0.2947, 0, 0.8694], ["La", "4i", 0.3923, 0, 0.3283], ["Mg", "2a", 0, 0, 0], ["Co", "4i", 0.2556, 0, 0.618]], "relaxed_in": "r²SCAN", "starting_structure": "a calculated one from the Alexandria database"}, "ground_state": {"method": "r²SCAN", "program": "dft", "energy_above_hull_meV_per_atom": 66, "magnetic_order": "none"}, "notes_on_the_results": {"notes": ["By Löwdin's projections, Co's d orbitals hold 7.94 electrons, and dxy + dx²−y² − (dxz + dyz)/2 − dz² is +0.10, with z along the axis of Vzz. These counts move charge from anions to cations, so they compare only between sites with like neighbours, and to about 0.03 electron. A positive imbalance makes Vzz more positive, but uneven p orbitals, which aren't counted, often outweigh it.", "The remaining notes are on the crystal's structure and ground state.", "Another structure of this formula, one from Alexandria in space group Immm, lies 34 meV per atom below the crystal."]}, "run_times": {"this_property": ["r²SCAN single point with electric field gradients, 2 runs (9 atoms): 44 s (784 k-points) and 1.8 min (1,620 k-points) on 16 vCPUs (Intel Xeon).", "r²SCAN single point (9 atoms, 360 k-points): 19 s on 16 vCPUs (Intel Xeon).", "Together these used 45 vCPU-minutes."]}}